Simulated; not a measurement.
{"formula": "CsYSiO4", "space_group": "P2_1/m", "property": "effective masses", "method": {"name": "r²SCAN without spin–orbit coupling or phonons, as the bare bands' conductivity masses, averaged over each edge's carriers at 300 K", "program": "The DFT code and BoltzTraP2 26.3.1", "known_error": "We have no test on bands as narrow as its holes', whose masses depend strongly on the functional, and whose real carriers often hop as small polarons, while in our tests the electrons' masses of 12 semiconductors were 8% off HSE06's."}, "notes": ["A carrier's mass is the harmonic mean over directions.", "The distance to the next band is the least at one k-point, among the states within 0.1 eV of the edge.", "Values are capped at 50 mₑ. A heavier mass is only rough, and the interpolation's noise can make it far too light.", "Coordinates of k are in the reciprocal axes of the conventional cell.", "The remaining notes are on the crystal's structure and ground state.", "The gap in r²SCAN is typically 20 to 30% too narrow, by our tests."], "structure": {"cell": {"a": 5.566, "b": 5.696, "c": 8.023, "beta": 108.67}, "sites": [["Cs", "2e", 0.2002, 0.25, 0.4323], ["Y", "2e", 0.2809, 0.25, 0.961], ["Si", "2e", 0.736, 0.25, 0.8511], ["O", "2e", 0.9106, 0.25, 0.7239], ["O", "2e", 0.9347, 0.25, 0.0512], ["O", "4f", 0.4584, 0.5266, 0.1677]], "relaxed_in": "r²SCAN", "starting_structure": "a calculated one from the Alexandria database"}, "values": {"electron_mass_mₑ": 0.53, "electron_masses_by_direction_mₑ": {"along b": 0.48, "at 6° from a": 0.52, "at 6° from the normal to the ab plane": 0.61}, "electron_density_of_states_mass_mₑ": 0.52, "effective_density_of_conduction_states_at_300_K_per_cm3": 9.4e+18, "conduction_bottom_at": "Γ", "distance_to_the_next_conduction_band_eV": 0.76, "hole_mass_mₑ": 4.5, "hole_masses_by_direction_mₑ": {"along b": 1.8, "along a": 8.8, "normal to the ab plane": "over 50"}, "hole_density_of_states_mass_mₑ": 7.3, "effective_density_of_valence_states_at_300_K_per_cm3": 5e+20, "valence_top_at": "zone-boundary point k = (0, 0, 0.5)", "distance_to_the_next_valence_band_eV": 0.04}, "ground_state": {"method": "r²SCAN", "program": "dft", "energy_above_hull_meV_per_atom": 27, "magnetic_order": "none"}, "notes_on_the_results": {"notes": ["The valence band comes within 0.02 eV of its top at Γ too.", "Holes, whose edge lies at the zone-boundary point k = (0, 0, 0.5): 1.81 mₑ along b, 8.77 along a and 420 normal to the ab plane, with a harmonic mean of 4.48. Their band comes within 0.02 eV of that edge at Γ, where the gap counts as direct. Their density-of-states mass, with all bands and valleys, is 7.33 mₑ. At the edge's own wavevector, the next band lies 0.34 eV lower. Among the states within 0.1 eV of the edge, that vertical distance falls to about 0.04 eV."]}, "run_times": {"this_property": ["r²SCAN single point with band energies, 5 runs (14 atoms, 36 k-points): from 5 s (bands at 70 k-points) to 14 s (bands at 320 k-points) on 16 vCPUs, summing to 47 s.", "r²SCAN single point with band energies, 2 runs (14 atoms, 36 k-points): 7 s (bands at 1 k-point) and 12 s (bands at 5 k-points) on 4 vCPUs (Intel Xeon).", "BoltzTraP2, band interpolation and Boltzmann transport (14 atoms, 5 bands, 417 irreducible k-points): 17 s on 4 vCPUs (AMD EPYC).", "Together these used 15 vCPU-minutes."]}}